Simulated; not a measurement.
{"material": "amorphous SiO₂/largely crystalline HfO₂ with an oxide layer of 50% Ge and 50% Ho", "family": "dipole layers between amorphous silica and largely crystalline hafnia", "design": {"dopant": "Ho", "codopant": "Ge", "share": 50}, "added_cations_1e14_per_cm2": {"Ge": 3.63, "Ho": 3.63}, "method": "Learned potentials made this structure. NEP89 quenched the two films, and PET-MAD relaxed them, and then, with every mass set to 25 u, melted the middle of the stack at 5000 K, held it at 3200 K for 4.5 ps, cooled it to 1400 K in 9 ps and then to 100 K, and relaxed it. r²SCAN in our DFT code at 500 eV (PAW, Γ point, dipole correction) then relaxed it for up to 12 steps, towards 0.12 eV/Å. Atoms tagged 0 stayed where the potentials put them, and those tagged 2 moved as one body. The undoped stacks' and crystalline oxides' values were calculated beforehand in our DFT code, with the same PAW files. A threshold shift is the vacuum step of a blank, which is the same stack with a layer of HfO₂, less this stack's. The learned potential is poor for open 4f shells, so it melted Y in place of Ho, and only the DFT relaxation tells the two apart. There Ho is trivalent, with its 4f electrons held in the core, so their levels are left out of the gap.", "check_against_measurements": "This method missed its check: for six elements, differences between mean shifts were 0.32 V off, where 0.25 was allowed and predicting no change gives 0.44. That supports a large change's direction, and not its size. The other quantities are unchecked. No measured shift was compared for Ge. No measured shift was compared for Ho.", "limits": "There is no silicon channel, gate metal or fixed charge, and the layer was put at the interface by hand. The potentials have no explicit long-range electrostatics. PET-MAD's energies favour large dipoles more than r²SCAN's do, so it probably exaggerates differences between layers. The slab's free faces can set its gap. The melt's height is fixed by an assumed volume for each oxide, which the added thickness mostly repeats.", "note": "This is one small glass. Its step scatters from glass to glass by 0.6 to 1.2 V, depending on the layer, so only the mean of many is a prediction. A state's shares are as our DFT code divides it among the atoms, and another division would give other shares.", "caution": "Some of these results are doubtful; see the notes after them.", "zero_of_the_shifts": "The blank only adds HfO₂ to HfO₂, which should shift nothing, yet its vacuum step lies 0.26 ± 0.05 V from that of the stack with no layer, for an unknown cause. So the zero of these shifts is unsure by about that much, and those from the blank were mostly more negative than the measured ones. This layer's mean shift is negative from the blank and positive from the stack with no layer, so the calculation doesn't show which way it moves a threshold.", "threshold_shift_of_all_cells_V": {"mean": -0.225, "standard_error": 0.069, "cells": 126, "mean_from_the_stack_with_no_layer": 0.033}, "r2SCAN": {"vacuum_step_hafnia_less_silica_eV": -2.638, "slab_gap_eV": 3.495, "highest_filled_state_shares": {"Si": 0.03, "O": 0.96, "Hf": 0.0, "Ho": 0.01, "Ge": 0.0}, "lowest_empty_state_shares": {"Si": 0.0, "O": 0.4, "Hf": 0.6, "Ho": 0.0, "Ge": 0.0}, "threshold_shift_V": 1.242, "largest_force_left_eV_per_angstrom": 0.087, "dopants": {"Ge": {"effective_coordination_number": 3.9, "oxygen_bond_angstrom": 1.751, "share_of_its_oxygens_on_Si": 0.31, "share_of_its_oxygens_on_Hf": 0.38}, "Ho": {"effective_coordination_number": 4.99, "oxygen_bond_angstrom": 2.225, "share_of_its_oxygens_on_Si": 0.39, "share_of_its_oxygens_on_Hf": 0.56}}, "Si_O_Si_bridges": 42, "oxygens_on_one_Si": 12, "O_O_bonds": 0}, "structure_from_the_learned_potentials": {"cell_angstrom": [10.5, 10.5, 29.0], "elements": "Si O O Si O O O O O O O O O O Si O O O O Si O Si O Si O O O Si O O Si O Si Si O O O O O Si O O Si Si Si Si Si O O O O O O Si Si O O O Si Si Si Si O O O O O O Si Si O O O O Hf O O Hf Hf O O Hf O O O O O Hf Hf O O Hf Hf O O Hf O O O O O Hf O O O Hf Hf Hf O O Hf O O O Hf O O O O O O O O Hf O Hf Hf Hf Hf O O O O O O O O Hf Hf Hf Hf O O O O O Ho Ho O Ge O Ge Ge O O O O Ho O Ho O O O O O Ge", "tags": "1001111100110100100000001010110110011001000101000001100100111100111110012212212222211111122211212111212122211212122211221122112121112212122211111111111111111111111111", "positions_angstrom": [[6.033, 4.422, 9.458], [6.033, 1.217, 6.281], [3.886, 8.082, 8.597], [0.301, 2.137, 12.497], [0.128, 2.743, 13.973], [2.039, 5.594, 11.326], [9.909, 10.124, 10.346], [4.789, 3.91, 10.41], [4.447, 2.524, 8.007], [1.002, 2.716, 5.244], [0.664, 3.259, 11.394], [7.78, 1.258, 10.454], [8.086, 0.843, 7.967], [1.092, 8.097, 9.487], [3.244, 1.565, 8.537], [6.092, 9.52, 7.813], [6.106, 3.216, 13.026], [9.304, 9.105, 8.016], [6.905, 5.936, 6.009], [1.547, 9.244, 5.848], [5.449, 5.414, 8.26], [9.769, 4.477, 8.477], [0.288, 3.91, 7.376], [2.596, 6.413, 5.971], [1.448, 1.022, 12.326], [10.462, 9.365, 5.569], [9.099, 7.676, 10.219], [6.982, 0.121, 6.983], [3.6, 2.41, 12.46], [10.161, 5.361, 12.527], [2.14, 1.703, 5.859], [6.711, 3.074, 8.806], [2.308, 7.186, 15.24], [4.805, 9.402, 8.784], [7.857, 9.764, 5.915], [9.198, 3.064, 9.054], [3.735, 7.634, 11.718], [8.753, 5.523, 7.786], [1.642, 5.239, 5.373], [2.876, 1.237, 11.614], [5.622, 3.816, 6.108], [9.032, 7.354, 5.952], [8.516, 5.862, 6.222], [7.121, 8.886, 13.332], [4.952, 2.414, 6.457], [8.758, 0.274, 11.299], [9.152, 8.893, 6.38], [4.192, 6.049, 5.951], [2.104, 0.169, 5.307], [2.278, 7.878, 5.266], [9.487, 4.816, 5.361], [2.792, 1.738, 10.067], [7.947, 9.722, 12.185], [5.515, 5.344, 6.624], [2.284, 7.912, 8.348], [5.346, 9.278, 10.306], [2.138, 6.531, 7.526], [2.01, 1.713, 7.495], [10.016, 8.718, 9.469], [3.052, 6.323, 12.367], [0.583, 4.872, 11.274], [7.943, 2.06, 9.056], [3.814, 0.082, 8.375], [1.738, 9.137, 7.451], [10.406, 5.181, 9.817], [7.517, 7.353, 13.204], [7.056, 5.16, 10.411], [3.537, 10.292, 11.765], [4.551, 9.049, 11.712], [0.465, 4.179, 5.786], [3.65, 2.209, 5.509], [2.19, 6.719, 13.689], [7.335, 10.194, 23.69], [2.087, 3.183, 23.707], [7.481, 8.646, 19.543], [2.088, 10.188, 23.695], [4.531, 6.68, 23.756], [10.411, 6.69, 17.842], [5.96, 3.183, 22.216], [9.775, 3.187, 23.753], [7.335, 3.19, 23.683], [0.715, 10.188, 22.223], [9.776, 6.69, 23.747], [9.113, 5.956, 16.4], [6.547, 6.729, 19.796], [9.83, 3.21, 16.491], [3.297, 1.408, 18.064], [4.818, 2.832, 18.326], [10.163, 3.484, 18.414], [2.087, 6.69, 23.706], [4.531, 3.178, 23.751], [0.717, 3.19, 22.232], [2.44, 4.963, 19.588], [0.329, 1.551, 18.568], [10.1, 4.938, 21.938], [2.925, 10.159, 16.708], [2.123, 8.436, 21.743], [1.304, 10.152, 20.0], [6.22, 10.198, 20.186], [7.38, 9.511, 14.802], [7.372, 8.438, 21.738], [7.454, 4.806, 19.603], [10.098, 8.439, 21.932], [0.996, 6.672, 20.023], [2.126, 4.94, 21.75], [8.63, 8.438, 23.32], [3.379, 1.431, 23.328], [7.419, 1.306, 19.633], [1.12, 4.936, 18.044], [7.373, 4.946, 21.734], [2.027, 1.612, 19.645], [4.53, 10.18, 23.754], [9.121, 8.147, 18.468], [9.776, 10.188, 23.746], [8.626, 1.438, 23.317], [7.37, 1.439, 21.732], [8.787, 10.34, 19.716], [3.557, 6.654, 19.533], [10.099, 1.441, 21.933], [4.844, 1.431, 21.932], [3.575, 8.992, 18.228], [6.745, 4.52, 17.753], [4.849, 4.934, 21.941], [3.379, 8.43, 23.329], [8.575, 2.98, 19.547], [2.264, 8.27, 19.626], [8.627, 4.938, 23.32], [10.224, 10.061, 18.162], [5.961, 10.184, 22.221], [6.071, 3.163, 20.017], [6.27, 6.699, 16.235], [8.672, 0.209, 17.061], [2.123, 1.443, 21.744], [4.847, 8.432, 21.938], [7.558, 4.419, 14.944], [7.337, 6.689, 23.699], [3.461, 3.167, 19.855], [0.718, 6.689, 22.229], [5.966, 6.684, 22.226], [3.382, 4.931, 23.334], [6.614, 10.441, 16.38], [3.595, 6.381, 15.951], [1.058, 8.422, 18.005], [4.938, 3.441, 15.813], [4.683, 0.12, 15.988], [5.539, 9.105, 12.964], [4.979, 7.24, 17.82], [0.054, 4.76, 14.894], [6.275, 1.458, 17.971], [7.424, 5.48, 16.34], [2.12, 4.077, 15.273], [6.386, 3.119, 14.742], [3.532, 4.59, 16.024], [0.966, 3.354, 20.127], [3.806, 4.568, 17.801], [0.882, 0.176, 16.469], [6.457, 8.946, 17.856], [8.351, 6.331, 11.568], [9.226, 5.356, 18.971], [9.646, 1.344, 15.432], [0.927, 6.69, 15.927], [2.689, 8.71, 15.395], [7.226, 1.698, 15.257], [4.162, 5.226, 12.85], [9.427, 1.282, 12.4], [4.69, 3.717, 12.126]]}, "structure_after_r2SCAN": {"cell_angstrom": [10.5, 10.5, 29.0], "elements": "Si O O Si O O O O O O O O O O Si O O O O Si O Si O Si O O O Si O O Si O Si Si O O O O O Si O O Si Si Si Si Si O O O O O O Si Si O O O Si Si Si Si O O O O O O Si Si O O O O Hf O O Hf Hf O O Hf O O O O O Hf Hf O O Hf Hf O O Hf O O O O O Hf O O O Hf Hf Hf O O Hf O O O Hf O O O O O O O O Hf O Hf Hf Hf Hf O O O O O O O O Hf Hf Hf Hf O O O O O Ho Ho O Ge O Ge Ge O O O O Ho O Ho O O O O O Ge", "tags": "1001111100110100100000001010110110011001000101000001100100111100111110012212212222211111122211212111212122211212122211221122112121112212122211111111111111111111111111", "positions_angstrom": [[6.058, 4.467, 9.454], [6.033, 1.217, 6.281], [3.886, 8.082, 8.597], [0.427, 2.274, 12.392], [0.279, 3.036, 13.795], [2.14, 5.664, 11.178], [9.987, 10.18, 10.318], [4.747, 4.02, 10.348], [4.447, 2.524, 8.007], [1.002, 2.716, 5.244], [0.775, 3.337, 11.233], [7.84, 1.306, 10.465], [8.086, 0.843, 7.967], [1.1, 8.104, 9.494], [3.244, 1.565, 8.537], [6.092, 9.52, 7.813], [6.202, 3.436, 12.83], [9.304, 9.105, 8.016], [6.905, 5.936, 6.009], [1.547, 9.244, 5.848], [5.449, 5.414, 8.26], [9.769, 4.477, 8.477], [0.288, 3.91, 7.376], [2.596, 6.413, 5.971], [1.555, 1.128, 12.344], [10.462, 9.365, 5.569], [9.104, 7.743, 10.25], [6.982, 0.121, 6.983], [3.674, 2.53, 12.47], [10.288, 5.47, 12.417], [2.14, 1.703, 5.859], [6.721, 3.097, 8.837], [2.379, 7.595, 14.943], [4.805, 9.402, 8.784], [7.857, 9.764, 5.915], [9.211, 3.079, 9.075], [3.821, 7.736, 11.593], [8.753, 5.523, 7.786], [1.642, 5.239, 5.373], [2.996, 1.307, 11.648], [5.622, 3.816, 6.108], [9.032, 7.354, 5.952], [8.516, 5.862, 6.222], [7.29, 8.962, 13.316], [4.952, 2.414, 6.457], [8.864, 0.356, 11.28], [9.152, 8.893, 6.38], [4.192, 6.049, 5.951], [2.104, 0.169, 5.307], [2.278, 7.878, 5.266], [9.487, 4.816, 5.361], [2.87, 1.738, 10.091], [8.055, 9.815, 12.16], [5.515, 5.344, 6.624], [2.284, 7.912, 8.348], [5.393, 9.371, 10.288], [2.138, 6.531, 7.526], [2.01, 1.713, 7.495], [10.035, 8.751, 9.464], [3.1, 6.45, 12.219], [0.678, 4.954, 11.153], [7.953, 2.074, 9.047], [3.814, 0.082, 8.375], [1.738, 9.137, 7.451], [10.421, 5.26, 9.754], [7.81, 7.459, 13.26], [7.057, 5.223, 10.426], [3.705, 10.398, 11.908], [4.669, 9.125, 11.713], [0.465, 4.179, 5.786], [3.65, 2.209, 5.509], [2.181, 6.951, 13.462], [7.542, 10.682, 23.352], [2.295, 3.67, 23.369], [7.629, 9.101, 19.233], [2.295, 10.675, 23.357], [4.738, 7.168, 23.418], [10.531, 7.15, 17.53], [6.167, 3.671, 21.878], [9.982, 3.674, 23.415], [7.542, 3.678, 23.346], [0.922, 10.676, 21.886], [9.984, 7.178, 23.409], [9.238, 6.362, 16.089], [6.698, 7.196, 19.505], [9.936, 3.622, 16.218], [3.442, 1.846, 17.72], [4.974, 3.292, 17.992], [10.324, 3.952, 18.111], [2.294, 7.178, 23.368], [4.738, 3.665, 23.413], [0.924, 3.677, 21.894], [2.611, 5.436, 19.255], [0.479, 2.02, 18.289], [10.307, 5.425, 21.6], [3.032, 10.59, 16.328], [2.331, 8.923, 21.406], [1.496, 10.622, 19.67], [6.394, 10.688, 19.848], [7.52, 9.749, 14.714], [7.579, 8.925, 21.401], [7.604, 5.271, 19.264], [10.305, 8.927, 21.594], [1.171, 7.152, 19.701], [2.334, 5.428, 21.413], [8.837, 8.926, 22.983], [3.586, 1.918, 22.991], [7.627, 1.758, 19.269], [1.273, 5.402, 17.731], [7.58, 5.433, 21.397], [2.202, 2.083, 19.302], [4.738, 10.668, 23.416], [9.24, 8.617, 18.129], [9.984, 10.676, 23.409], [8.834, 1.926, 22.98], [7.578, 1.926, 21.394], [8.973, 10.772, 19.496], [3.725, 7.133, 19.231], [10.306, 1.929, 21.596], [5.051, 1.919, 21.594], [3.706, 9.396, 17.804], [6.898, 5.011, 17.422], [5.056, 5.422, 21.603], [3.586, 8.918, 22.991], [8.734, 3.455, 19.228], [2.436, 8.736, 19.278], [8.834, 5.425, 22.983], [10.369, 10.52, 17.908], [6.168, 10.671, 21.883], [6.245, 3.631, 19.681], [6.349, 7.118, 15.868], [8.74, 0.725, 16.928], [2.33, 1.93, 21.406], [5.054, 8.919, 21.6], [7.672, 4.779, 14.643], [7.544, 7.177, 23.362], [3.631, 3.632, 19.514], [0.925, 7.176, 21.891], [6.173, 7.172, 21.888], [3.59, 5.419, 22.996], [6.704, 10.834, 16.14], [3.699, 6.838, 15.639], [1.186, 8.878, 17.703], [5.084, 3.84, 15.602], [4.8, 0.521, 15.636], [5.695, 9.025, 12.931], [5.124, 7.644, 17.509], [0.23, 5.103, 14.665], [6.389, 1.9, 17.664], [7.547, 5.938, 15.963], [2.264, 4.433, 15.092], [6.518, 3.463, 14.53], [3.688, 5.044, 15.733], [1.154, 3.838, 19.801], [3.994, 5.088, 17.508], [0.945, 0.612, 16.192], [6.544, 9.345, 17.583], [8.411, 6.358, 11.56], [9.382, 5.826, 18.68], [9.706, 1.735, 15.196], [1.028, 7.112, 15.675], [2.713, 9.139, 15.012], [7.376, 2.047, 15.016], [4.169, 5.36, 12.818], [9.556, 1.394, 12.365], [4.7, 3.859, 12.052]]}, "notes_on_the_results": {"known_limit": "Where our DFT code holds a lanthanide's 4f shell in the core, it uses pslibrary's PAW files with an added f projector. That projector was set by agreement with VASP, so a repeat in VASP isn't wholly independent. "}, "run_times": ["melt and quench of 2 cells with the learned potential PET-MAD, 64 runs (166 atoms): 2,345 to 5,804 s each on 4 vCPUs (AMD EPYC, Intel Xeon).", "r²SCAN relaxation in our DFT code, 127 runs (166 atoms): 104 to 1,293 s each on 16 vCPUs (AMD EPYC, Intel Xeon).", "HSE06 single point in our DFT code, 4 runs (166 atoms): 643 to 992 s each on 16 vCPUs (AMD EPYC)."]}